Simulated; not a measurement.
{"formula": "InGaN2", "space_group": "Pmc2_1", "property": "phonon spectrum", "method": {"name": "harmonic phonons by finite displacements in r²SCAN", "program": "The DFT code for the forces and phonopy 4.13 for the interpolation, with our own scripts for the force constants and sums", "known_error": "In our tests of r²SCAN on insulators without moments, the highest optical frequency at Γ, without any longitudinal shift, was typically 1.3% from the measured one (91 crystals) and the entropy at 298 K 1.2% (62), with nine in ten within about 6 and 4%, but one soft polar mode was 30% too low."}, "notes": ["The force constants are from frozen waves at 12 distinct wavevectors, on a superlattice that is at least 10 Å across.", "The LO–TO splitting is from Born charges and ε∞ found by perturbation theory with r²SCAN.", "The optical frequencies at Γ are without the shift of the longitudinal modes.", "The sums over the modes are given whether or not the crystal survives to each temperature, and leave out anharmonicity and thermal expansion.", "An instability between the calculated wavevectors could be missed, as could a weak one to a uniform strain.", "The Debye temperature is that of a Debye spectrum with the same mean frequency, and can lie far from the usual one, which rests on the sound waves.", "The dispersion's lines are in the reciprocal axes of the conventional cell, and run from Γ up to the wave that doubles the primitive cell. A point with * is interpolated, which is least sure for the lowest branches, and can make a real mode imaginary. At ζ = 0 the longitudinal modes have their shift for that direction.", "Wavevectors q are in the reciprocal axes of the conventional cell."], "values": {"has_imaginary_modes": false, "highest_frequency_cm-1": 683, "optical_frequencies_at_gamma_cm-1": [92, 107, 130, 141, 155, 193, 247, 271, 292, 479, 487, 495, 511, 519, 521, 525, 550, 600, 622, 646, 662], "highest_longitudinal_frequency_at_gamma_cm-1": 683, "frequencies_at_zone_boundary_cm-1": {"q = (0, 1/2, 0)": [65, 86, 89, 92, 142, 144, 157, 166, 192, 205, 246, 275, 485, 490, 505, 513, 527, 540, 567, 586, 625, 647, 656, 680], "q = (0, 0, 1/2)": [80, 80, 81, 81, 128, 128, 142, 142, 201, 201, 288, 288, 492, 492, 513, 513, 536, 536, 549, 549, 623, 623, 678, 678], "q = (1/2, 1/2, 0)": [92, 120, 120, 139, 156, 162, 181, 213, 251, 267, 270, 275, 500, 517, 528, 544, 544, 555, 588, 614, 622, 624, 633, 645], "q = (1/2, 0, 1/2)": [99, 99, 146, 146, 156, 156, 188, 188, 270, 270, 271, 271, 504, 504, 558, 558, 567, 567, 584, 584, 622, 622, 644, 644], "q = (0, 1/2, 1/2)": [99, 99, 117, 117, 138, 138, 148, 148, 213, 213, 250, 250, 503, 503, 520, 520, 530, 530, 578, 578, 622, 622, 677, 677], "q = (1/2, 1/2, 1/2)": [105, 105, 124, 124, 140, 140, 170, 170, 286, 286, 287, 287, 521, 521, 536, 536, 544, 544, 579, 579, 624, 624, 647, 647], "q = (1/2, 0, 0)": [117, 133, 159, 161, 164, 165, 196, 203, 230, 247, 256, 264, 503, 535, 557, 561, 562, 564, 596, 606, 613, 620, 635, 640]}, "dispersion_cm-1": {"(ζ, 0, 0)": {"ζ = 0": [0, 0, 0, 92, 107, 130, 141, 155, 193, 247, 271, 292, 479, 495, 511, 519, 521, 525, 548, 600, 622, 645, 646, 662], "ζ = 1/8*": [40, 41, 77, 112, 114, 143, 155, 171, 192, 241, 266, 286, 481, 504, 518, 521, 531, 544, 562, 598, 618, 643, 647, 660], "ζ = 1/4": [77, 82, 131, 139, 145, 150, 187, 193, 204, 233, 254, 274, 488, 517, 527, 531, 561, 578, 579, 596, 608, 636, 647, 653], "ζ = 3/8*": [105, 116, 149, 159, 161, 167, 190, 203, 227, 244, 245, 266, 498, 530, 540, 547, 572, 574, 599, 601, 608, 626, 640, 644], "ζ = 1/2": [117, 133, 159, 161, 164, 165, 196, 203, 230, 247, 256, 264, 503, 535, 557, 561, 562, 564, 596, 606, 613, 620, 635, 640]}, "(0, ζ, 0)": {"ζ = 0": [0, 0, 0, 92, 107, 130, 141, 155, 193, 248, 271, 292, 479, 487, 495, 519, 521, 525, 550, 600, 610, 646, 652, 680], "ζ = 1/8*": [22, 23, 48, 92, 115, 131, 137, 154, 195, 243, 268, 290, 480, 487, 497, 522, 523, 525, 549, 598, 613, 647, 651, 680], "ζ = 1/4*": [43, 46, 92, 93, 123, 134, 139, 152, 201, 229, 260, 285, 482, 488, 501, 519, 522, 540, 546, 595, 619, 648, 652, 680], "ζ = 3/8*": [58, 68, 91, 107, 133, 138, 148, 158, 204, 208, 250, 278, 484, 489, 504, 515, 525, 542, 557, 591, 623, 648, 655, 680], "ζ = 1/2": [65, 86, 89, 92, 142, 144, 157, 166, 192, 205, 246, 275, 485, 490, 505, 513, 527, 540, 567, 586, 625, 647, 656, 680]}, "(0, 0, ζ)": {"ζ = 0": [0, 0, 0, 92, 107, 130, 141, 155, 195, 247, 271, 292, 487, 495, 511, 517, 521, 525, 550, 579, 622, 631, 662, 683], "ζ = 1/8*": [24, 25, 53, 93, 106, 131, 137, 154, 188, 249, 275, 288, 487, 495, 512, 516, 522, 526, 549, 576, 621, 630, 664, 683], "ζ = 1/4*": [46, 48, 93, 99, 104, 129, 133, 152, 172, 249, 282, 283, 488, 495, 512, 515, 525, 531, 546, 570, 621, 628, 668, 683], "ζ = 3/8*": [66, 67, 89, 93, 124, 132, 137, 148, 170, 231, 284, 288, 490, 493, 512, 514, 530, 539, 541, 560, 622, 625, 673, 682], "ζ = 1/2": [80, 80, 81, 81, 128, 128, 142, 142, 201, 201, 288, 288, 492, 492, 513, 513, 536, 536, 549, 549, 623, 623, 678, 678]}}, "density_of_states": {"bin_width_cm-1": 40, "percent_of_modes": [0, 2, 10, 14, 9, 4, 10, 1, 0, 0, 0, 0, 10, 14, 9, 9, 8, 0]}, "mean_frequency_cm-1": 374, "mean_frequency_by_element_cm-1": {"In": 165, "Ga": 230, "N": 550}, "debye_temperature_of_the_mean_frequency_K": 717, "widest_gap_cm-1": 187, "branch_groups": [{"branches": 12, "range_cm-1": [0, 292], "kinetic_energy_percent": {"In": 48, "Ga": 46}}, {"branches": 12, "range_cm-1": [479, 683], "kinetic_energy_percent": {"N": 94}}], "zero_point_energy_meV_per_atom": 69.5, "vibrational_free_energy_meV_per_atom": {"50 K": 69, "100 K": 68, "200 K": 58, "298 K": 42, "600 K": -43, "1000 K": -211}, "vibrational_entropy_J_per_K_mol_atoms": {"50 K": 1.3, "100 K": 5.0, "200 K": 12.7, "298 K": 19.3, "600 K": 34.0, "1000 K": 46.1}, "isochoric_heat_capacity_J_per_K_mol_atoms": {"50 K": 3.2, "100 K": 8.0, "200 K": 14.4, "298 K": 18.5, "600 K": 22.9, "1000 K": 24.2}, "isochoric_specific_heat_at_298_K_J_per_g_K": 0.349, "mean_on_site_force_constant_N_per_m": {"In": 255, "Ga": 270, "N": 260}, "rms_displacement_along_one_axis_at_298_K_Å": {"In": 0.067, "Ga": 0.063, "N": 0.069}, "rms_displacement_along_one_axis_at_0_K_Å": {"In": 0.033, "Ga": 0.036, "N": 0.051}, "rms_displacement_by_axis_at_298_K_Å": {"In": {"a": 0.065, "b": 0.066, "c": 0.069}, "Ga": {"a": 0.065, "b": 0.062, "c": 0.063}, "N": {"a": 0.069, "b": 0.068, "c": 0.069}}}, "structure": {"cell": {"a": 3.344, "b": 5.855, "c": 5.452}, "sites": [["In", "2a", 0, 0.1736, 0], ["Ga", "2b", 0.5, 0.3394, 0.499], ["N", "2a", 0, 0.1838, 0.6014], ["N", "2b", 0.5, 0.3573, 0.1423]], "relaxed_in": "r²SCAN", "starting_structure": "an ordered model of a disordered alloy, made by putting other elements into a structure from the Materials Project or the Crystallography Open Database and relaxing it with the learned potential PET-OMat"}, "ground_state": {"method": "r²SCAN", "program": "dft", "energy_above_hull_meV_per_atom": 33, "magnetic_order": "none"}, "notes_on_the_results": {"notes": ["The zone's boundary is listed only where a wave doubles the cell. The softest mode there has 59% of its kinetic energy on In, 30% on Ga and 11% on N, and moves the atoms mostly along a.", "The remaining notes are on the crystal's structure and ground state.", "At its size, the gap in r²SCAN is typically 20 to 40% too narrow, by our tests, and can be under half the real one."]}, "run_times": {"this_property": ["r²SCAN single point (8 atoms, 512 k-points): 36 s on 4 vCPUs (AMD EPYC).", "r²SCAN single point, 88 runs: from 10 s (8 atoms, 512 k-points) to 50 s (32 atoms, 128 k-points) on 16 vCPUs (AMD EPYC), summing to 37 min.", "r²SCAN DFPT permittivity and Born charges with their ground state (8 atoms, 224 k-points, further k-points of its own for the field's response): 18 s on 16 vCPUs (AMD EPYC).", "phonopy, phonon spectrum and thermal properties from given force constants (8 atoms): 2 s on 4 vCPUs (Intel Xeon).", "phonopy, phonon density of states from given force constants (8 atoms): 2 s on 4 vCPUs (Intel Xeon).", "phonopy, phonon dispersion from given force constants (8 atoms): 1 s on 4 vCPUs (Intel Xeon).", "Together these used 9.9 vCPU-hours."]}}